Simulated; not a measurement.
{"formula": "LiSm2FeO6", "space_group": "R-3", "property": "orbital make-up of the electronic states", "method": {"name": "r²SCAN+U (U = 2.5 eV on Fe), with Löwdin's projections of the states", "program": "our DFT code", "known_error": "In our tests on eleven compounds of Cr to Ni, VASP's U, which acts on other orbitals than our DFT code's, gave the d states 1 to 9 points more of the valence edge, in one made the lowest empty state another band's, and moved the d states' centre up by up to 0.4 eV and the anion's p down by up to 0.6 in the five where those were compared, while another choice of orbitals often changes a share by 10 to 60% of itself."}, "notes": ["Our DFT code projects the states on free atoms' orbitals, made orthogonal by Löwdin's method, and our own script averages over energy, so counts and shares are approximate.", "A shell's centre is the mean energy of the middle 80% of its filled states, over all its element's atoms, and its marks are the means around their 10% and 90% points. Its count includes its share of the bonds, so a formally empty shell has one too.", "What a shell has below the lowest energy that is counted, as in the 2s bands of N, O and F, is left out, so its count can be short.", "Energies are from the valence-band top, and states are counted down to −12 eV. A shell may have gaps between its marks, so its centre is a mean and needn't be a level. Weight in a distant band can pull a mark far out, and the centre too.", "The U lowers the filled states of the shell that it acts on and raises the empty ones, so these figures depend on its size.", "The shares of the highest filled and the lowest empty state are means over any states that are degenerate with them. Those within 0.3 eV can differ, since a flatter band nearby can outweigh that state.", "The rest of the states lies in shells that aren't named, such as most elements' outer s, or in no orbital, as between the atoms. Most metals' empty p shells aren't projected on, so their neighbours' counts and shares take in part of that weight.", "The d shell of Sm is wide enough to take in part of the neighbours' states, so its weight in the filled states can be too high.", "The remaining notes are on the crystal's structure and ground state.", "Sm is calculated as trivalent, with its 4f electrons held in the core, so their moment and levels are left out. Its PAW file is pslibrary's, regenerated with an added f projector that was set by agreement with VASP.", "Sm's empty 4f level may really lie below the conduction band, and narrow the gap.", "In our tests on oxides, the gap in r²SCAN with a U missed measured ones by 0.5 eV on average, and was about as often too wide as too narrow.", "r²SCAN+U can choose the wrong magnetic order, or give one to a crystal that really has none."], "structure": {"cell": {"a": 5.408, "c": 12.647}, "sites": [["Li", "3a", 0, 0, 0], ["Sm", "6c", 0, 0, 0.2503], ["Fe", "3b", 0, 0, 0.5], ["O", "18f", 0.0192, 0.439, 0.2489]], "relaxed_in": "r²SCAN+U (U = 2.5 eV on Fe)", "starting_structure": "a guess, made by putting other elements into another crystal's structure, and relaxing or resizing it with learned potentials"}, "values": {"filled_shells": {"Sm 5d": {"electrons_per_atom": 1.2, "centre_eV": -2.7, "lower_mark_eV": -4.6, "upper_mark_eV": -0.9}, "Fe 3d": {"electrons_per_atom": 5.6, "centre_eV": -5.49, "lower_mark_eV": -6.8, "upper_mark_eV": -2.4}, "O 2p": {"electrons_per_atom": 4.9, "centre_eV": -2.22, "lower_mark_eV": -4.6, "upper_mark_eV": -0.6}}, "shares_within_0.3_eV_of_the_valence_band_top_percent": {"O 2p": 96, "Sm 5d": 1, "Fe 3d": 1, "the rest": 2}, "shares_within_0.3_eV_of_the_conduction_band_bottom_percent": {"Fe 3d": 48, "O 2p": 44, "Sm 5d": 3, "the rest": 4}, "shares_of_the_highest_filled_state_percent": {"O 2p": 98, "Sm 5d": 1, "the rest": 1}, "shares_of_the_lowest_empty_state_percent": {"O 2p": 49, "Fe 3d": 42, "Sm 5d": 3, "the rest": 7}}, "ground_state": {"method": "r²SCAN+U", "program": "our DFT code", "energy_above_hull_meV_per_atom": 8, "magnetic_order_without_4f_moments": "antiferromagnetic"}, "run_times": {"this_property": ["Our DFT code, r²SCAN+U single point with density of states (20 atoms, 100 k-points, 880-point k-mesh for the density of states, spin-polarised): 2.9 min on 16 vCPUs (Intel Xeon)."]}}